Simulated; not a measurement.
{"series": "H at the O vacancy of bixbyite In₂O₃ in a stack of amorphous Al₂O₃ on bixbyite In₂O₃(001), by its depth at interface 1, bixbyite In₂O₃(001) under amorphous Al₂O₃", "what_changes": "its depth, and with it the local bonds and strain, which differ from site to site", "about": "These values are gathered from the members' own records, and the series may have further members that aren't given here. A pair of members is compared in the methods that have both. The methods disagree on it if two put it in opposite orders, each by more than any stated margin, and it's otherwise too close to tell if one is within that margin. Signs are counted likewise. A percentage is null where the mean size is within the margin. Agreement between methods doesn't show that they're right.", "quantities": [{"quantity": "the binding energy against the free atoms or radicals, in eV, with the Fermi level at mid-gap in bixbyite In₂O₃", "methods_and_checks": ["Plane-wave PAW DFT, with waves that fade out about a cutoff of 510 eV and end at 561, the one k-point (¼, ¼, ¼) and 0.01 eV of Gaussian smearing. The meta-GGA r²SCAN and the screened hybrid HSE06 each relaxed all the atoms, at a fixed lattice. The learned potential PET-MAD proposed the forms. Each defect is in its lowest held charge, and a group such as OH is whole unless a note says otherwise. A layer's band edges are calculated apart, in the same functional on a k-mesh, and lined up by the potential at its inner atoms. They are the bulk material's, and lack a thin layer's confinement, though a monolayer's are those of the lone sheet. A crystal's have r²SCAN's shift from spin–orbit coupling, which nothing else has, and a glass's lie in the tails of its bands. Against 10 measured activation energies of H₂'s reaction with dangling bonds and of the H's loss, with zero-point terms, HSE06 was 0.35 eV off on average (16% of their size). That missed our marks, but beat predicting no change between like cases. The others' mean misses were: HISS 0.36 eV (17%), r²SCAN 0.39 eV (18%). At the Si and Ge of a channel, its barriers counted from H₂ in the gas were on average 0.33 eV too low (21%), and its energies to free an H atom 0.48 eV too high (18%). Some of the measured barriers count from H₂ dissolved in the oxide, which could move that first error by 0.1 eV (6%) either way. Those are all in Si, SiGe, SiC or SiO₂, and no other material's, passivant's or step's energy was checked. r²SCAN's anharmonic X–H stretches were on average 2.6% from 12 measured ones, some of them on free surfaces. That failed our check, as it did no better between like cases than predicting no change. Against 10 measured levels of dangling bonds at Si and SiC under SiO₂, HSE06 was 0.58 eV off on average (28% of the gap). That failed our check, as it did no better between like cases than predicting no change. On Si its +1/0 levels were on average 0.31 eV too low (28%), and its 0/−1 levels 0.13 eV too high (12%). On SiC those of a C adatom over a second-layer C, which may not be the measured centre, were 2.01 eV too high (62%). Against 46 measured levels of main-group defects in bulk crystals, placed in the middle of such stacks' channels, HSE06 gave a value for 43, and was 0.13 eV off on average (7% of the gap). That missed our marks, but beat predicting no change between like cases. Against 24 measured levels of transition metals placed likewise, HSE06 was 0.18 eV off on average (13% of the gap). That passed our check. Against 9 measured levels in insulators, which are less surely assigned, HSE06 gave a value for 7, and was 0.54 eV off on average (8% of the insulator's calculated gap), mostly too low. That missed our marks, but beat predicting no change between like cases. Against 36 measured valence offsets at insulators, HSE06 was 0.73 eV off on average (36% of their size), mostly too low. That missed our marks, but beat predicting no change between like cases. HSE06's isotropic hyperfine couplings were a median of 22% from 9 measured ones. That missed our marks, but beat predicting no change between like cases. On amorphous Al₂O₃ on bixbyite In₂O₃(001): The disorder of so small a cell leaves a built-in field of about 0.5 V/nm in the film, in HSE06, which shifts its levels with depth."], "members": [{"member": "at a depth of 0.0 Å (O172, which was bonded to two In and one Al)", "note": "At mid-gap HSE06 has the charge +2 when bare, and +3 with the passivant. In HSE06's charge +3 the passivant has left the vacancy's neighbours, and bonds only to O227. That charge's energies and levels are those of the open vacancy with the passivant beside it. With the passivant: In r²SCAN charge +3 lies 1.68 eV lower, by its relaxation alone, once the defect has moved to a site nearby, which isn't counted here.", "HSE06": 3.28, "HISS": 3.51, "r²SCAN": 2.97}, {"member": "at a depth of 2.4 Å (O100, which was bonded to four In)", "note": "At mid-gap HSE06 has the charge +2 when bare, and +3 with the passivant. In HSE06's charge +3 the passivant has left the vacancy's neighbours, and bonds only to O117. That charge's energies and levels are those of the open vacancy with the passivant beside it. With the passivant: In charge +3 the atoms ended in different forms in HSE06 and r²SCAN, so part of their difference is one of structure.", "HSE06": 3.75, "HISS": 3.85, "r²SCAN": 3.42}, {"member": "at a depth of 4.7 Å (O83, which was bonded to four In)", "note": "At mid-gap HSE06 has the charge +2 when bare, and +3 with the passivant. In HSE06's charge +3 the passivant has left the vacancy's neighbours, and bonds only to O53. That charge's energies and levels are those of the open vacancy with the passivant beside it. In HSE06's charge +2 the passivant has left the vacancy's neighbours, and bonds only to O88. That charge's energies and levels are those of the open vacancy with the passivant beside it.", "HSE06": 3.28, "HISS": 3.37, "r²SCAN": 2.97}, {"member": "at a depth of 7.3 Å (O53, which was bonded to four In)", "note": "At mid-gap HSE06 has the charge +2 when bare, and +3 with the passivant. In HSE06's charge +3 the passivant has left the vacancy's neighbours, and bonds only to O74. That charge's energies and levels are those of the open vacancy with the passivant beside it. In HSE06's charge +2 the passivant has left the vacancy's neighbours, and bonds only to O74. That charge's energies and levels are those of the open vacancy with the passivant beside it.", "HSE06": 3.3, "HISS": 3.45, "r²SCAN": 2.96}], "agreement": {"margin": 0.05, "all methods": {"on_each_member's_sign": {"agree": 4, "disagree": 0}, "on_each_pair's_order": {"agree": 3, "disagree": 0, "too_close_to_tell": 3}}, "HISS against HSE06": {"on_each_member's_sign": {"agree": 4, "disagree": 0}, "on_each_pair's_order": {"agree": 3, "disagree": 0, "too_close_to_tell": 3}, "mean_difference": 0.143, "mean_absolute_difference_as_percent_of_the_mean_size": 4.2, "mean_absolute_difference_in_changes_between_members_as_percent_of_their_mean_size": 32.9}, "r²SCAN against HSE06": {"on_each_member's_sign": {"agree": 4, "disagree": 0}, "on_each_pair's_order": {"agree": 3, "disagree": 0, "too_close_to_tell": 3}, "mean_difference": -0.322, "mean_absolute_difference_as_percent_of_the_mean_size": 9.5, "mean_absolute_difference_in_changes_between_members_as_percent_of_their_mean_size": 7.7}}}, {"quantity": "the energy that passivation takes up, in eV, with atoms exchanged with their elements and the Fermi level at mid-gap in bixbyite In₂O₃", "methods_and_checks": ["Plane-wave PAW DFT, with waves that fade out about a cutoff of 510 eV and end at 561, the one k-point (¼, ¼, ¼) and 0.01 eV of Gaussian smearing. The meta-GGA r²SCAN and the screened hybrid HSE06 each relaxed all the atoms, at a fixed lattice. The learned potential PET-MAD proposed the forms. Each defect is in its lowest held charge, and a group such as OH is whole unless a note says otherwise. A layer's band edges are calculated apart, in the same functional on a k-mesh, and lined up by the potential at its inner atoms. They are the bulk material's, and lack a thin layer's confinement, though a monolayer's are those of the lone sheet. A crystal's have r²SCAN's shift from spin–orbit coupling, which nothing else has, and a glass's lie in the tails of its bands. Against 10 measured activation energies of H₂'s reaction with dangling bonds and of the H's loss, with zero-point terms, HSE06 was 0.35 eV off on average (16% of their size). That missed our marks, but beat predicting no change between like cases. The others' mean misses were: HISS 0.36 eV (17%), r²SCAN 0.39 eV (18%). At the Si and Ge of a channel, its barriers counted from H₂ in the gas were on average 0.33 eV too low (21%), and its energies to free an H atom 0.48 eV too high (18%). Some of the measured barriers count from H₂ dissolved in the oxide, which could move that first error by 0.1 eV (6%) either way. Those are all in Si, SiGe, SiC or SiO₂, and no other material's, passivant's or step's energy was checked. r²SCAN's anharmonic X–H stretches were on average 2.6% from 12 measured ones, some of them on free surfaces. That failed our check, as it did no better between like cases than predicting no change. Against 10 measured levels of dangling bonds at Si and SiC under SiO₂, HSE06 was 0.58 eV off on average (28% of the gap). That failed our check, as it did no better between like cases than predicting no change. On Si its +1/0 levels were on average 0.31 eV too low (28%), and its 0/−1 levels 0.13 eV too high (12%). On SiC those of a C adatom over a second-layer C, which may not be the measured centre, were 2.01 eV too high (62%). Against 46 measured levels of main-group defects in bulk crystals, placed in the middle of such stacks' channels, HSE06 gave a value for 43, and was 0.13 eV off on average (7% of the gap). That missed our marks, but beat predicting no change between like cases. Against 24 measured levels of transition metals placed likewise, HSE06 was 0.18 eV off on average (13% of the gap). That passed our check. Against 9 measured levels in insulators, which are less surely assigned, HSE06 gave a value for 7, and was 0.54 eV off on average (8% of the insulator's calculated gap), mostly too low. That missed our marks, but beat predicting no change between like cases. Against 36 measured valence offsets at insulators, HSE06 was 0.73 eV off on average (36% of their size), mostly too low. That missed our marks, but beat predicting no change between like cases. HSE06's isotropic hyperfine couplings were a median of 22% from 9 measured ones. That missed our marks, but beat predicting no change between like cases. On amorphous Al₂O₃ on bixbyite In₂O₃(001): The disorder of so small a cell leaves a built-in field of about 0.5 V/nm in the film, in HSE06, which shifts its levels with depth."], "members": [{"member": "at a depth of 0.0 Å (O172, which was bonded to two In and one Al)", "note": "At mid-gap HSE06 has the charge +2 when bare, and +3 with the passivant. In HSE06's charge +3 the passivant has left the vacancy's neighbours, and bonds only to O227. That charge's energies and levels are those of the open vacancy with the passivant beside it. With the passivant: In r²SCAN charge +3 lies 1.68 eV lower, by its relaxation alone, once the defect has moved to a site nearby, which isn't counted here.", "HSE06": -1.02, "HISS": -1.25, "r²SCAN": -0.64}, {"member": "at a depth of 2.4 Å (O100, which was bonded to four In)", "note": "At mid-gap HSE06 has the charge +2 when bare, and +3 with the passivant. In HSE06's charge +3 the passivant has left the vacancy's neighbours, and bonds only to O117. That charge's energies and levels are those of the open vacancy with the passivant beside it. With the passivant: In charge +3 the atoms ended in different forms in HSE06 and r²SCAN, so part of their difference is one of structure."}, {"member": "at a depth of 4.7 Å (O83, which was bonded to four In)", "note": "At mid-gap HSE06 has the charge +2 when bare, and +3 with the passivant. In HSE06's charge +3 the passivant has left the vacancy's neighbours, and bonds only to O53. That charge's energies and levels are those of the open vacancy with the passivant beside it. In HSE06's charge +2 the passivant has left the vacancy's neighbours, and bonds only to O88. That charge's energies and levels are those of the open vacancy with the passivant beside it.", "HSE06": -1.02, "HISS": -1.11, "r²SCAN": -0.63}, {"member": "at a depth of 7.3 Å (O53, which was bonded to four In)", "note": "At mid-gap HSE06 has the charge +2 when bare, and +3 with the passivant. In HSE06's charge +3 the passivant has left the vacancy's neighbours, and bonds only to O74. That charge's energies and levels are those of the open vacancy with the passivant beside it. In HSE06's charge +2 the passivant has left the vacancy's neighbours, and bonds only to O74. That charge's energies and levels are those of the open vacancy with the passivant beside it.", "HSE06": -1.03, "HISS": -1.19, "r²SCAN": -0.63}]}, {"quantity": "the level +3/+1 with the passivant, in eV over the valence edge of bixbyite In₂O₃", "methods_and_checks": ["Plane-wave PAW DFT, with waves that fade out about a cutoff of 510 eV and end at 561, the one k-point (¼, ¼, ¼) and 0.01 eV of Gaussian smearing. The meta-GGA r²SCAN and the screened hybrid HSE06 each relaxed all the atoms, at a fixed lattice. The learned potential PET-MAD proposed the forms. Each defect is in its lowest held charge, and a group such as OH is whole unless a note says otherwise. A layer's band edges are calculated apart, in the same functional on a k-mesh, and lined up by the potential at its inner atoms. They are the bulk material's, and lack a thin layer's confinement, though a monolayer's are those of the lone sheet. A crystal's have r²SCAN's shift from spin–orbit coupling, which nothing else has, and a glass's lie in the tails of its bands. Against 10 measured activation energies of H₂'s reaction with dangling bonds and of the H's loss, with zero-point terms, HSE06 was 0.35 eV off on average (16% of their size). That missed our marks, but beat predicting no change between like cases. The others' mean misses were: HISS 0.36 eV (17%), r²SCAN 0.39 eV (18%). At the Si and Ge of a channel, its barriers counted from H₂ in the gas were on average 0.33 eV too low (21%), and its energies to free an H atom 0.48 eV too high (18%). Some of the measured barriers count from H₂ dissolved in the oxide, which could move that first error by 0.1 eV (6%) either way. Those are all in Si, SiGe, SiC or SiO₂, and no other material's, passivant's or step's energy was checked. r²SCAN's anharmonic X–H stretches were on average 2.6% from 12 measured ones, some of them on free surfaces. That failed our check, as it did no better between like cases than predicting no change. Against 10 measured levels of dangling bonds at Si and SiC under SiO₂, HSE06 was 0.58 eV off on average (28% of the gap). That failed our check, as it did no better between like cases than predicting no change. On Si its +1/0 levels were on average 0.31 eV too low (28%), and its 0/−1 levels 0.13 eV too high (12%). On SiC those of a C adatom over a second-layer C, which may not be the measured centre, were 2.01 eV too high (62%). Against 46 measured levels of main-group defects in bulk crystals, placed in the middle of such stacks' channels, HSE06 gave a value for 43, and was 0.13 eV off on average (7% of the gap). That missed our marks, but beat predicting no change between like cases. Against 24 measured levels of transition metals placed likewise, HSE06 was 0.18 eV off on average (13% of the gap). That passed our check. Against 9 measured levels in insulators, which are less surely assigned, HSE06 gave a value for 7, and was 0.54 eV off on average (8% of the insulator's calculated gap), mostly too low. That missed our marks, but beat predicting no change between like cases. Against 36 measured valence offsets at insulators, HSE06 was 0.73 eV off on average (36% of their size), mostly too low. That missed our marks, but beat predicting no change between like cases. HSE06's isotropic hyperfine couplings were a median of 22% from 9 measured ones. That missed our marks, but beat predicting no change between like cases. On amorphous Al₂O₃ on bixbyite In₂O₃(001): The disorder of so small a cell leaves a built-in field of about 0.5 V/nm in the film, in HSE06, which shifts its levels with depth."], "members": [{"member": "at a depth of 0.0 Å (O172, which was bonded to two In and one Al)", "note": "In HSE06's charge +3 the passivant has left the vacancy's neighbours, and bonds only to O227. That charge's energies and levels are those of the open vacancy with the passivant beside it. With the passivant: In r²SCAN charge +3 lies 1.68 eV lower, by its relaxation alone, once the defect has moved to a site nearby, which isn't counted here.", "HSE06": 1.85, "HISS": 2.44, "TASK": 0.92, "r²SCAN": 0.99}, {"member": "at a depth of 2.4 Å (O100, which was bonded to four In)", "note": "In HSE06's charge +3 the passivant has left the vacancy's neighbours, and bonds only to O117. That charge's energies and levels are those of the open vacancy with the passivant beside it. With the passivant: In charge +3 the atoms ended in different forms in HSE06 and r²SCAN, so part of their difference is one of structure.", "HSE06": 2.48, "HISS": 3.02, "TASK": 1.58, "r²SCAN": 1.64}, {"member": "at a depth of 4.7 Å (O83, which was bonded to four In)", "note": "In HSE06's charge +3 the passivant has left the vacancy's neighbours, and bonds only to O53. That charge's energies and levels are those of the open vacancy with the passivant beside it. In HSE06's charge +2 the passivant has left the vacancy's neighbours, and bonds only to O88. That charge's energies and levels are those of the open vacancy with the passivant beside it.", "HSE06": 2.15, "HISS": 2.69, "TASK": 1.28, "r²SCAN": 1.29}, {"member": "at a depth of 7.3 Å (O53, which was bonded to four In)", "note": "In HSE06's charge +3 the passivant has left the vacancy's neighbours, and bonds only to O74. That charge's energies and levels are those of the open vacancy with the passivant beside it. In HSE06's charge +2 the passivant has left the vacancy's neighbours, and bonds only to O74. That charge's energies and levels are those of the open vacancy with the passivant beside it.", "HSE06": 2.12, "HISS": 2.69, "TASK": 1.34, "r²SCAN": 1.27}], "agreement": {"margin": 0.05, "HISS against HSE06": {"on_each_member's_sign": {"agree": 4, "disagree": 0}, "on_each_pair's_order": {"agree": 5, "disagree": 0, "too_close_to_tell": 1}, "mean_difference": 0.56, "mean_absolute_difference_as_percent_of_the_mean_size": 26.0, "mean_absolute_difference_in_changes_between_members_as_percent_of_their_mean_size": 9.4}, "TASK against HSE06": {"on_each_member's_sign": {"agree": 4, "disagree": 0}, "on_each_pair's_order": {"agree": 5, "disagree": 0, "too_close_to_tell": 1}, "mean_difference": -0.87, "mean_absolute_difference_as_percent_of_the_mean_size": 40.5, "mean_absolute_difference_in_changes_between_members_as_percent_of_their_mean_size": 25.0}, "r²SCAN against HSE06": {"on_each_member's_sign": {"agree": 4, "disagree": 0}, "on_each_pair's_order": {"agree": 5, "disagree": 0, "too_close_to_tell": 1}, "mean_difference": -0.853, "mean_absolute_difference_as_percent_of_the_mean_size": 39.7, "mean_absolute_difference_in_changes_between_members_as_percent_of_their_mean_size": 3.6}}}, {"quantity": "the level +3/+2 with the passivant, in eV over the valence edge of bixbyite In₂O₃", "methods_and_checks": ["Plane-wave PAW DFT, with waves that fade out about a cutoff of 510 eV and end at 561, the one k-point (¼, ¼, ¼) and 0.01 eV of Gaussian smearing. The meta-GGA r²SCAN and the screened hybrid HSE06 each relaxed all the atoms, at a fixed lattice. The learned potential PET-MAD proposed the forms. Each defect is in its lowest held charge, and a group such as OH is whole unless a note says otherwise. A layer's band edges are calculated apart, in the same functional on a k-mesh, and lined up by the potential at its inner atoms. They are the bulk material's, and lack a thin layer's confinement, though a monolayer's are those of the lone sheet. A crystal's have r²SCAN's shift from spin–orbit coupling, which nothing else has, and a glass's lie in the tails of its bands. Against 10 measured activation energies of H₂'s reaction with dangling bonds and of the H's loss, with zero-point terms, HSE06 was 0.35 eV off on average (16% of their size). That missed our marks, but beat predicting no change between like cases. The others' mean misses were: HISS 0.36 eV (17%), r²SCAN 0.39 eV (18%). At the Si and Ge of a channel, its barriers counted from H₂ in the gas were on average 0.33 eV too low (21%), and its energies to free an H atom 0.48 eV too high (18%). Some of the measured barriers count from H₂ dissolved in the oxide, which could move that first error by 0.1 eV (6%) either way. Those are all in Si, SiGe, SiC or SiO₂, and no other material's, passivant's or step's energy was checked. r²SCAN's anharmonic X–H stretches were on average 2.6% from 12 measured ones, some of them on free surfaces. That failed our check, as it did no better between like cases than predicting no change. Against 10 measured levels of dangling bonds at Si and SiC under SiO₂, HSE06 was 0.58 eV off on average (28% of the gap). That failed our check, as it did no better between like cases than predicting no change. On Si its +1/0 levels were on average 0.31 eV too low (28%), and its 0/−1 levels 0.13 eV too high (12%). On SiC those of a C adatom over a second-layer C, which may not be the measured centre, were 2.01 eV too high (62%). Against 46 measured levels of main-group defects in bulk crystals, placed in the middle of such stacks' channels, HSE06 gave a value for 43, and was 0.13 eV off on average (7% of the gap). That missed our marks, but beat predicting no change between like cases. Against 24 measured levels of transition metals placed likewise, HSE06 was 0.18 eV off on average (13% of the gap). That passed our check. Against 9 measured levels in insulators, which are less surely assigned, HSE06 gave a value for 7, and was 0.54 eV off on average (8% of the insulator's calculated gap), mostly too low. That missed our marks, but beat predicting no change between like cases. Against 36 measured valence offsets at insulators, HSE06 was 0.73 eV off on average (36% of their size), mostly too low. That missed our marks, but beat predicting no change between like cases. HSE06's isotropic hyperfine couplings were a median of 22% from 9 measured ones. That missed our marks, but beat predicting no change between like cases. On amorphous Al₂O₃ on bixbyite In₂O₃(001): The disorder of so small a cell leaves a built-in field of about 0.5 V/nm in the film, in HSE06, which shifts its levels with depth."], "members": [{"member": "at a depth of 4.7 Å (O83, which was bonded to four In)", "note": "In HSE06 these two charges are never the lowest together. In HSE06's charge +3 the passivant has left the vacancy's neighbours, and bonds only to O53. That charge's energies and levels are those of the open vacancy with the passivant beside it. In HSE06's charge +2 the passivant has left the vacancy's neighbours, and bonds only to O88. That charge's energies and levels are those of the open vacancy with the passivant beside it.", "HSE06": 2.51, "HISS": 3.17, "TASK": 2.14, "r²SCAN": 1.7}, {"member": "at a depth of 7.3 Å (O53, which was bonded to four In)", "note": "In HSE06 these two charges are never the lowest together. In HSE06's charge +3 the passivant has left the vacancy's neighbours, and bonds only to O74. That charge's energies and levels are those of the open vacancy with the passivant beside it. In HSE06's charge +2 the passivant has left the vacancy's neighbours, and bonds only to O74. That charge's energies and levels are those of the open vacancy with the passivant beside it.", "HSE06": 2.35, "HISS": 3.1, "TASK": 2.0, "r²SCAN": 1.5}], "agreement": {"margin": 0.05, "HISS against HSE06": {"on_each_member's_sign": {"agree": 2, "disagree": 0}, "on_each_pair's_order": {"agree": 1, "disagree": 0}, "mean_difference": 0.705, "mean_absolute_difference_as_percent_of_the_mean_size": 29.0, "mean_absolute_difference_in_changes_between_members_as_percent_of_their_mean_size": 56.3}, "TASK against HSE06": {"on_each_member's_sign": {"agree": 2, "disagree": 0}, "on_each_pair's_order": {"agree": 1, "disagree": 0}, "mean_difference": -0.36, "mean_absolute_difference_as_percent_of_the_mean_size": 14.8, "mean_absolute_difference_in_changes_between_members_as_percent_of_their_mean_size": 12.5}, "r²SCAN against HSE06": {"on_each_member's_sign": {"agree": 2, "disagree": 0}, "on_each_pair's_order": {"agree": 1, "disagree": 0}, "mean_difference": -0.83, "mean_absolute_difference_as_percent_of_the_mean_size": 34.2, "mean_absolute_difference_in_changes_between_members_as_percent_of_their_mean_size": 25.0}}}, {"quantity": "the level +2/+1 with the passivant, in eV over the valence edge of bixbyite In₂O₃", "methods_and_checks": ["Plane-wave PAW DFT, with waves that fade out about a cutoff of 510 eV and end at 561, the one k-point (¼, ¼, ¼) and 0.01 eV of Gaussian smearing. The meta-GGA r²SCAN and the screened hybrid HSE06 each relaxed all the atoms, at a fixed lattice. The learned potential PET-MAD proposed the forms. Each defect is in its lowest held charge, and a group such as OH is whole unless a note says otherwise. A layer's band edges are calculated apart, in the same functional on a k-mesh, and lined up by the potential at its inner atoms. They are the bulk material's, and lack a thin layer's confinement, though a monolayer's are those of the lone sheet. A crystal's have r²SCAN's shift from spin–orbit coupling, which nothing else has, and a glass's lie in the tails of its bands. Against 10 measured activation energies of H₂'s reaction with dangling bonds and of the H's loss, with zero-point terms, HSE06 was 0.35 eV off on average (16% of their size). That missed our marks, but beat predicting no change between like cases. The others' mean misses were: HISS 0.36 eV (17%), r²SCAN 0.39 eV (18%). At the Si and Ge of a channel, its barriers counted from H₂ in the gas were on average 0.33 eV too low (21%), and its energies to free an H atom 0.48 eV too high (18%). Some of the measured barriers count from H₂ dissolved in the oxide, which could move that first error by 0.1 eV (6%) either way. Those are all in Si, SiGe, SiC or SiO₂, and no other material's, passivant's or step's energy was checked. r²SCAN's anharmonic X–H stretches were on average 2.6% from 12 measured ones, some of them on free surfaces. That failed our check, as it did no better between like cases than predicting no change. Against 10 measured levels of dangling bonds at Si and SiC under SiO₂, HSE06 was 0.58 eV off on average (28% of the gap). That failed our check, as it did no better between like cases than predicting no change. On Si its +1/0 levels were on average 0.31 eV too low (28%), and its 0/−1 levels 0.13 eV too high (12%). On SiC those of a C adatom over a second-layer C, which may not be the measured centre, were 2.01 eV too high (62%). Against 46 measured levels of main-group defects in bulk crystals, placed in the middle of such stacks' channels, HSE06 gave a value for 43, and was 0.13 eV off on average (7% of the gap). That missed our marks, but beat predicting no change between like cases. Against 24 measured levels of transition metals placed likewise, HSE06 was 0.18 eV off on average (13% of the gap). That passed our check. Against 9 measured levels in insulators, which are less surely assigned, HSE06 gave a value for 7, and was 0.54 eV off on average (8% of the insulator's calculated gap), mostly too low. That missed our marks, but beat predicting no change between like cases. Against 36 measured valence offsets at insulators, HSE06 was 0.73 eV off on average (36% of their size), mostly too low. That missed our marks, but beat predicting no change between like cases. HSE06's isotropic hyperfine couplings were a median of 22% from 9 measured ones. That missed our marks, but beat predicting no change between like cases. On amorphous Al₂O₃ on bixbyite In₂O₃(001): The disorder of so small a cell leaves a built-in field of about 0.5 V/nm in the film, in HSE06, which shifts its levels with depth."], "members": [{"member": "at a depth of 4.7 Å (O83, which was bonded to four In)", "note": "In HSE06 these two charges are never the lowest together. In HSE06's charge +3 the passivant has left the vacancy's neighbours, and bonds only to O53. That charge's energies and levels are those of the open vacancy with the passivant beside it. In HSE06's charge +2 the passivant has left the vacancy's neighbours, and bonds only to O88. That charge's energies and levels are those of the open vacancy with the passivant beside it.", "HSE06": 1.79, "HISS": 2.2, "TASK": 0.42, "r²SCAN": 0.89}, {"member": "at a depth of 7.3 Å (O53, which was bonded to four In)", "note": "In HSE06 these two charges are never the lowest together. In HSE06's charge +3 the passivant has left the vacancy's neighbours, and bonds only to O74. That charge's energies and levels are those of the open vacancy with the passivant beside it. In HSE06's charge +2 the passivant has left the vacancy's neighbours, and bonds only to O74. That charge's energies and levels are those of the open vacancy with the passivant beside it.", "HSE06": 1.89, "HISS": 2.28, "TASK": 0.67, "r²SCAN": 1.04}], "agreement": {"margin": 0.05, "HISS against HSE06": {"on_each_member's_sign": {"agree": 2, "disagree": 0}, "on_each_pair's_order": {"agree": 1, "disagree": 0}, "mean_difference": 0.4, "mean_absolute_difference_as_percent_of_the_mean_size": 21.7, "mean_absolute_difference_in_changes_between_members_as_percent_of_their_mean_size": 20.0}, "TASK against HSE06": {"on_each_member's_sign": {"agree": 2, "disagree": 0}, "on_each_pair's_order": {"agree": 1, "disagree": 0}, "mean_difference": -1.29, "mean_absolute_difference_as_percent_of_the_mean_size": 70.4, "mean_absolute_difference_in_changes_between_members_as_percent_of_their_mean_size": 150.0}, "r²SCAN against HSE06": {"on_each_member's_sign": {"agree": 2, "disagree": 0}, "on_each_pair's_order": {"agree": 1, "disagree": 0}, "mean_difference": -0.875, "mean_absolute_difference_as_percent_of_the_mean_size": 47.6, "mean_absolute_difference_in_changes_between_members_as_percent_of_their_mean_size": 50.0}}}]}